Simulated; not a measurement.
{"property": "adsorption energy", "adsorbate": "Mo(CO)6", "adsorbate_name": "hexacarbonylmolybdenum", "adsorbate_formula": "C6MoO6", "surface": "α-quartz SiO₂(0001) with 9.7 geminal silanols per nm²", "series": ["Adsorption of the metal carbonyls on α-quartz SiO₂(0001) with 9.7 geminal silanols per nm², changing the metal", "Adsorption of compounds of Mo on α-quartz SiO₂(0001) with 9.7 geminal silanols per nm², changing the ligands", "Adsorption of Mo(CO)6 on hydroxylated SiO₂, changing its form and face"], "definition": "The energy of the slab with one adsorbate, less those of the relaxed clean slab and the free adsorbate, so that a negative one means binding. It has no zero-point, thermal or spin–orbit term.", "method": "Plane-wave PAW DFT, with a dipole correction and Gaussian smearing of 0.01 eV, extrapolated to none. r²SCAN+rVV10 relaxed the slabs at a cutoff of 570 eV with the Γ point. rev-vdW-DF2, RPBE-D3, HSE06-D3 and ωB97M-V are self-consistent single points on those structures, at 510 eV (570 for ωB97M-V). D3 is the dftd3 library's, with zero damping for RPBE and Becke–Johnson damping for HSE06. The free adsorbate is in a box, at Γ, relaxed from a conformer that the learned potential OrbMol chose. The DFT code's cutoffs are the middle of a smooth edge, and its single points have its search for lower electronic states. The slab's runs have no spin, and that with the adsorbate was tested for a magnetic state.", "slab": "The slab was cut from the bulk crystal, with five planes of Si. Its lowest layers are held at the bulk's places, and their cut bonds are capped with OH. Its top was annealed with the learned potential PET-MAD-S 1.6, and r²SCAN+rVV10 then chose among several forms. Its cell has 35 Si, 84 O and 28 H, and one adsorbate on one side, which is 0.70 per nm².", "search": "The learned potential PET-MAD with D3 and another learned potential proposed poses from 240 starts and 52 further moves. DFT took a few steps in 10 trials, and went on to relax 4. The search was for the whole molecule, and didn't look for its reactions, whose products may lie much lower. Starts were put in contact, so a barrier may lie between the gas and a structure here.", "known_errors": "Against 14 measured energies of small molecules on hydroxylated silica, r²SCAN+rVV10 failed our check. It missed them by 0.51 eV on average (95% of their mean), mostly binding too strongly, and changes between like cases by 0.30 eV (326%). The other methods' errors in the energies were 83% in rev-vdW-DF2, 78% in RPBE-D3, 101% in HSE06-D3 and 93% in ωB97M-V. All but one of those cases set a powder against the best site of a small patch of glass, which has deep hollows and strained Si. They leave out additions across a Si–O bond, by a rule made after the first results. On quartz, the one crystal, r²SCAN+rVV10's error was 5%. None of those adsorbates had Mo. In 76 adsorptions of molecules on silicon and, less often, its oxide and nitride, mostly weak ones, the mean differences from our values corrected to CCSD(T) were 8% (0.05 eV) for r²SCAN+rVV10, 10% for rev-vdW-DF2, 12% for ωB97M-V, 15% for RPBE-D3 and 17% for HSE06-D3. In 70 random cases, two searches that were at least as thorough as this one differed by over 0.05 eV in five (by up to 1.2 eV, or about 50%), and in a sixth only one of them found a minimum with the molecule whole. So a lower structure is missed in a few per cent or more. In 25 cases, 1.3 to 2 times the area moved the energy by 0.02 eV on average (1%), and 0.19 at most. In 27 cases on nine crystalline faces, a slab half as thick again moved it by 0.01 eV on average (1%) and 0.08 at most, but on rutile TiO₂(110) the thickness moved it by up to 0.3 eV (12%).", "adsorption_energy_eV": {"r²SCAN+rVV10": -0.6, "rev-vdW-DF2": -0.44, "RPBE-D3": -0.48, "HSE06-D3": -0.55, "ωB97M-V": -0.6}, "agreement": "The 5 functionals agree on the sign. They span 0.16 eV, or 27% of r²SCAN+rVV10's value.", "log10_of_the_desorption_rate_per_s": {"about": "Only an estimate, which takes the binding energy for the barrier. Its prefactor of 1e16 per second is assumed, and could be off by two or three powers of ten. Each 0.1 eV of error in the energy is about another, and r²SCAN+rVV10 mostly binds too strongly, so the true rate is probably higher, and may lie outside the range. A reaction may come first.", "150 °C": {"r²SCAN+rVV10": 9, "range_over_the_functionals": [9, 11]}, "300 °C": {"r²SCAN+rVV10": 11, "range_over_the_functionals": [11, 12]}}, "in_r²SCAN+rVV10": {"geometry": {"about": "A bond here is a distance within 0.4 Å of the sum of two covalent radii, or 0.3 Å with H.", "binding": "No atom of it is within bonding distance of the surface, and it has no ordinary hydrogen bond.", "pair_that_comes_nearest_to_a_bond_ang": {"adsorbate O to surface Si": 3.44}, "height_of_its_lowest_O_over_the_outermost_O_ang": 1.72, "largest_move_in_the_slab_but_for_H_ang": {"O": 0.08}, "shortest_distance_to_its_periodic_images_ang": 8.38}, "parts_of_the_energy_eV": {"straining_the_slab": 0.02, "straining_the_adsorbate": 0.0, "joining_the_two_in_those_shapes": -0.62}, "rVV10's_term_within_the_whole_eV": -0.37, "bader_charges_e": {"net_on_the_adsorbate's_atoms": -0.01}, "dipole_of_the_free_adsorbate_debye": 0.0, "shift_of_the_vacuum_level_on_adsorption_eV": -0.07, "other_relaxed_structures": [{"binding": "No atom of it is within bonding distance of the surface, and it has no ordinary hydrogen bond.", "energy_from_the_same_zero_eV": -0.55}], "structure": {"about": "In Å, from the slab's nearest atom, with z along the outward normal.", "cell_ang": [[12.878, 0.0, 0.0], [-6.439, 11.153, 0.0], [0.0, 0.0, 30.0]], "adsorbate": ["Mo 0.67 0.82 3.72", "C 2.38 1.11 4.83", "O 3.32 1.27 5.44", "C 1.71 -0.45 2.48", "O 2.30 -1.16 1.80", "C 1.17 2.42 2.54", "O 1.45 3.31 1.87", "C 0.16 -0.80 4.89", "O -0.12 -1.69 5.53", "C -0.36 2.07 4.98", "O -0.92 2.77 5.69", "C -1.03 0.53 2.61", "O -1.98 0.37 1.98"], "nearest_atoms_of_the_slab": ["H 0.00 0.00 0.00", "H 3.66 3.22 0.11", "H 2.37 1.26 0.12", "H 4.60 -1.55 0.13", "H -1.30 -1.91 0.19", "H 3.32 -3.51 0.23", "H -2.21 2.80 0.21", "O 3.33 1.44 0.20", "O -0.34 -1.73 0.20", "O 0.41 0.87 -0.17", "H 1.48 6.02 0.24", "O -1.26 3.00 0.22", "O 1.83 -1.74 -1.30", "O 0.90 3.06 -1.30", "H -0.93 4.81 0.11", "O 4.27 -3.33 0.23", "O 5.01 -0.70 -0.09", "O 4.09 4.08 -0.10", "O -2.76 -0.13 -1.30", "Si -0.34 2.14 -0.83", "H -4.59 1.62 0.11", "Si 0.58 -2.64 -0.80", "O 1.31 -3.89 -0.08", "O -4.93 -0.14 0.21", "O 2.43 6.24 0.22", "O -3.26 -2.28 -0.09", "O -0.52 5.67 -0.09", "Si 4.27 0.55 -0.80"]}}, "orbital_levels_from_the_vacuum_eV": {"about": "A thin slab's edges differ from a thick crystal's, and may be those of either face. An empty level within 1.2 eV of the vacuum is left out.", "r²SCAN+rVV10": {"clean_slab_over_the_whole_zone": {"highest_filled": -8.37, "lowest_empty": -1.91}, "free_adsorbate": {"highest_filled": -6.56, "lowest_empty": -2.65}, "with_the_adsorbate_on_the_mesh": {"highest_filled": -6.58, "lowest_empty": -2.72, "shares_of_those_on_the_adsorbate": [0.99, 0.99]}}, "HSE06": {"clean_slab_over_the_whole_zone": {"highest_filled": -9.29, "lowest_empty": -1.64}, "free_adsorbate": {"highest_filled": -6.91, "lowest_empty": -2.27}, "with_the_adsorbate_on_the_mesh": {"highest_filled": -6.91, "lowest_empty": -2.31, "shares_of_those_on_the_adsorbate": [0.99, 0.99]}}}, "runs_below": "They are those on the slab with its adsorbate, and any that ran out of memory. The references' had like inputs, and are left out with their warnings. The first steps were stopped after six on purpose, which the DFT code can call a failure.", "run_times": ["relaxations with a learned potential, and not DFT (160 atoms): 73 s on one shared H100.", "search for poses with the learned potential PET-MAD-S 1.6.0 and D3 (160 atoms): 2,315 s on 16 vCPUs (AMD EPYC).", "r²SCAN+rVV10 first steps from several poses in the DFT code, 3 runs (160 atoms): 207 to 443 s each on 8 vCPUs (AMD EPYC).", "r²SCAN+rVV10 relaxation, 4 runs (160 atoms): 46 to 352 s each on 8 vCPUs (AMD EPYC).", "r²SCAN+rVV10 single point, 2 runs (160 atoms): 208 to 299 s each on 8 vCPUs (AMD EPYC).", "rev-vdW-DF2 and RPBE single points (160 atoms): 57 s on 8 vCPUs (AMD EPYC).", "HSE06 single point (160 atoms): 14 s on one H200.", "ωB97M-V single point (160 atoms): 28 s on one H100."]}